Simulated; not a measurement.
{"formula": "Sr(VO)2(PO4)2", "space_group": "Fdd2", "property": "effective masses", "method": {"name": "r²SCAN+U without spin–orbit coupling or phonons, as the bare bands' conductivity masses, averaged over each edge's carriers at 300 K", "program": "The DFT code and BoltzTraP2 26.3.1"}, "notes": ["A carrier's mass is the harmonic mean over directions.", "The distance to the next band is the least at one k-point, among the states within 0.1 eV of the edge.", "A density-of-states mass is that of one band with both spins which would hold as many carriers.", "The moments are held in their order, which a real crystal may have lost at 300 K. Another order, even of nearly the same energy, can halve or double a heavy mass.", "Values are capped at 50 mₑ. A heavier mass is only rough, and the interpolation's noise can make it far too light.", "These masses can depend strongly on the U, and with the same U two codes differed by a quarter in one of our tests. Real carriers in such a crystal may hop as small polarons, which are left out.", "Coordinates of k are in the reciprocal axes of the conventional cell.", "The remaining notes are on the crystal's structure and ground state.", "r²SCAN+U can choose the wrong magnetic order, or give one to a crystal that really has none.", "A U can give moments to a compound with one d electron that really has none, as it does the metal SrVO₃, and VO₂, whose ions really pair."], "caution": "Some of these results are doubtful; see the notes after them.", "structure": {"cell": {"a": 11.894, "b": 15.987, "c": 7.257}, "sites": [["Sr", "8a", 0, 0, 0], ["V", "16b", 0.1108, 0.1185, 0.6052], ["P", "16b", 0.0001, 0.2094, 0.9949], ["O", "16b", 0.002, 0.084, 0.4934], ["O", "16b", 0.0102, 0.151, 0.8274], ["O", "16b", 0.0132, 0.3469, 0.6659], ["O", "16b", 0.103, 0.2324, 0.485], ["O", "16b", 0.1055, 0.2654, 0.0053]], "relaxed_in": "r²SCAN+U (U = 1 eV on V)", "starting_structure": "a measured one from the Crystallography Open Database"}, "values": {"electron_mass_mₑ": 2.8, "electron_masses_by_direction_mₑ": {"along a": 1.3, "along c": 3.4, "along b": "over 50"}, "electron_density_of_states_mass_mₑ": 8.4, "effective_density_of_conduction_states_at_300_K_per_cm3": 6.1e+20, "conduction_bottom_at": "zone-boundary point k = (0.5, 0.5, 0.5)", "distance_to_the_next_conduction_band_of_its_spin_eV": 0.0, "distance_to_the_conduction_bottom_of_the_other_spin_eV": 0.83, "hole_mass_mₑ": 5.3, "hole_masses_by_direction_mₑ": {"along c": 3.6, "along b": 4.7, "along a": 12}, "hole_density_of_states_mass_mₑ": 3.2, "effective_density_of_valence_states_at_300_K_per_cm3": 1.5e+20, "valence_top_at": "Γ", "distance_to_the_next_valence_band_of_its_spin_eV": 0.0, "distance_to_the_valence_top_of_the_other_spin_eV": 1.39}, "ground_state": {"method": "r²SCAN+U", "program": "dft", "energy_above_hull_meV_per_atom": 0, "magnetic_order": "ferromagnetic", "kind_of_order_is_decided_in_this_method": false}, "notes_on_the_results": {"notes": ["Electrons, whose edge lies at the zone-boundary point k = (0.5, 0.5, 0.5): 1.31 mₑ along a, 3.43 along c and 650 along b, with a harmonic mean of 2.84. Their density-of-states mass, that of one band with both spins which would hold as many carriers as all their valleys do, is 8.36 mₑ. At the edge's own wavevector, the next band of its spin lies 0.18 eV higher. Among the states within 0.1 eV of the edge, that vertical distance falls to zero. The other spin's edge lies about 0.83 eV higher.", "The gap of these bands, 1.64 eV, is well under HSE06's, 3.23, but HSE06 can overstate the gaps of such compounds, so either may be the nearer.", "The remaining notes are on the crystal's structure and ground state.", "The magnetic order is undecided, since the lowest states are too close to rank with confidence.", "The gap depends on the order: in r²SCAN+U and on the same k-points, another state, with opposed spins and no net moment, has a gap that is 0.12 eV wider."], "on_the_method": {"known_error": "We have no test on magnets or on bands as narrow as its holes', whose masses depend strongly on the functional and the U, and whose real carriers often hop as small polarons."}}, "run_times": {"this_property": ["r²SCAN+U single point with band energies, 7 runs (30 atoms, 135 k-points, spin-polarised): from 31 s (bands at 1 k-point) to 3.2 min (bands at 260 k-points) on 16 vCPUs, summing to 15 min.", "BoltzTraP2, band interpolation and Boltzmann transport (30 atoms, 8 bands, 721 irreducible k-points): 38 s on 4 vCPUs (AMD EPYC).", "Together these used 3.9 vCPU-hours."]}}